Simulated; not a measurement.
{"formula": "NaTl2AgF6", "space_group": "R3", "property": "effective masses", "method": {"name": "r²SCAN without spin–orbit coupling or phonons, as the bare bands' conductivity masses, averaged over each edge's carriers at 300 K", "program": "The DFT code and BoltzTraP2 26.3.1", "known_error": "We have no test on bands as narrow as its holes', whose masses depend strongly on the functional, and whose real carriers often hop as small polarons, while in our tests the electrons' masses of 12 semiconductors were 8% off HSE06's."}, "notes": ["A carrier's mass is the harmonic mean over directions.", "The distance to the next band is the least at one k-point, among the states within 0.1 eV of the edge.", "Spin–orbit coupling on its heavy atoms can change the masses markedly.", "Values are capped at 50 mₑ. A heavier mass is only rough, and the interpolation's noise can make it far too light.", "Coordinates of k are in the reciprocal axes of the conventional cell.", "The remaining notes are on the crystal's structure and ground state.", "r²SCAN puts Cu's and Ag's filled d levels too high, so such a compound's gap is typically 1 to 2 eV too narrow, and can close.", "With spin–orbit coupling a gap in r²SCAN is usually too narrow, so it needn't be nearer the real one than the gap without."], "caution": "Some of these results are doubtful; see the notes after them.", "values": {"electron_mass_mₑ": 1.2, "electron_masses_by_direction_mₑ": {"in the ab plane": 1.1, "along c": 1.6}, "electron_density_of_states_mass_mₑ": 1.2, "effective_density_of_conduction_states_at_300_K_per_cm3": 3.2e+19, "conduction_bottom_at": "zone-boundary point k = (0, 0, 1.5)", "distance_to_the_next_conduction_band_eV": 2.44, "hole_mass_mₑ": "over 50", "hole_masses_by_direction_mₑ": {"in the ab plane": "over 50", "along c": "over 50"}, "hole_density_of_states_mass_mₑ": "over 50", "valence_top_at": "near k = (0.23, 0.35, 0.49)", "distance_to_the_next_valence_band_eV": 0.0}, "structure": {"cell": {"a": 6.165, "c": 15.451}, "sites": [["Na", "3a", 0, 0, 0], ["Tl", "3a", 0, 0, 0.2081], ["Tl", "3a", 0, 0, 0.7242], ["Ag", "3a", 0, 0, 0.5152], ["F", "9b", 0.0262, 0.6812, 0.9363], ["F", "9b", 0.0431, 0.2844, 0.1123]], "relaxed_in": "r²SCAN", "starting_structure": "a calculated one from the Alexandria database"}, "ground_state": {"method": "r²SCAN", "program": "dft", "energy_above_hull_meV_per_atom": 39, "magnetic_order": "none"}, "notes_on_the_results": {"notes": ["The valence band comes within 0.02 eV of its top at the zone-boundary point k = (0, 0, 1.5) too.", "Holes, whose edge lies at a point near k = (0.23, 0.35, 0.49): 55 mₑ in the ab plane and 430 along c, with a harmonic mean of 77. Their band comes within 0.02 eV of that edge at the zone-boundary point k = (0, 0, 1.5), where the gap counts as direct. Their density-of-states mass, with all bands and valleys, is 56 mₑ. At the edge's own wavevector, the next band lies 0.11 eV lower. Among the states within 0.1 eV of the edge, that vertical distance falls to zero.", "HSE06 puts the valence top at zone-boundary point k = (0, 0.5, 1), so the holes' masses may differ from these.", "The remaining notes are on the crystal's structure and ground state.", "The crystal's relaxation began in space group P1 with 10 atoms in the primitive cell, and ended within 0.03 Å of the higher symmetry of space group R3."]}, "run_times": {"this_property": ["r²SCAN single point with band energies, 5 runs (10 atoms, 60 k-points): from 13 s (bands at 140 k-points) to 47 s (bands at 320 k-points) on 16 vCPUs (Intel Xeon), summing to 2.0 min.", "r²SCAN single point with band energies (10 atoms, 60 k-points, bands at 1 k-point): 10 s on 4 vCPUs (Intel Xeon).", "BoltzTraP2, band interpolation and Boltzmann transport (10 atoms, 4 bands, 572 irreducible k-points): 12 s on 4 vCPUs (Intel Xeon).", "Together these used 33 vCPU-minutes."]}}